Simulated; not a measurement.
{"conductor": "WC (WC type)", "space_group": "P-6m2 (187)", "shape": "a free-standing (11-20) film", "atoms_in_the_bare_cut's_repeat": "W8C8", "nominal_thickness_nm_at_r²SCAN's_lattice": 1.17, "series": ["The (11-20) films of WC (WC type)", "Conductors' bare films of about 1.15 nm in thickness"], "about": "The ballistic conductance counts the channels that are open along the current, with the atoms at rest. It's the most that this perfect periodic structure could pass, with ideal contacts, and isn't a resistivity: a real line conducts far less once it's longer than a mean free path, and roughness can scatter its surface's states most.", "method": "Plane-wave PAW DFT in VASP, in r²SCAN, PBEsol, RPBE and PBEsol+SOC, at 450 eV, with the datasets C and W_sv, about 15 Å of vacuum and no dipole correction. The structure is r²SCAN's, and in PBEsol and RPBE it's scaled evenly to that method's own bulk volume, without being relaxed again. PBEsol+SOC adds spin–orbit coupling to PBEsol's converged potential, without further self-consistency. The self-consistent run, which gives the work function, has a Gaussian smearing of 0.06 eV, and k-points that span 60 Å or more. In its fixed potential we took the bands and their slopes at 252 k-points in r²SCAN. Our own script then continued each level linearly across its cell of that mesh, found the chemical potential at 300 K, and averaged the number of open channels over the electrons' energies. The bulk's values are calculated likewise, along the same direction. The nominal thickness is that of a layer that holds the conductor's atoms at the bulk's mean volume for an atom. The excess energy is at 0 K, over as much of the bulk crystal as its atoms make. 1 fΩ m² is 10⁻¹⁵ Ω m², and one quantum is 77.5 µS.", "structure_found_by": "It's a flat cut through the crystal. It keeps r²SCAN's bulk lattice along its plane, in the shortest repeat. PBEsol relaxed all its atoms, both as cut and from a shaken start with no symmetry. The shaken one ended no lower, to within 6 meV, so r²SCAN then relaxed the other. Longer repeats and other packings weren't searched, so it needn't be the lowest form, and a real film might reconstruct or break up. r²SCAN's relaxation has 0.1 eV of smearing, and k-points that span 40 Å or more. With those it also tried a start with parallel moments and one with mixed signs. The cell is 0.022 eV lower with moments, so it was relaxed again with them, and the other methods start from those. Each method's final run also started from larger moments, whose state is taken, with no further relaxation, if it's over 3 meV lower. Another magnetic order may be lower still.", "tests": "Our sums gave free electrons' exact conductance within 1% in one, two and three dimensions, but they can miscount at a node or a small gap, usually upwards, unless the mesh there is very fine. Several metals' bulk conductances are within about 1% of those that a second code, our DFT code, gave by another method, and CoSi's and CuAl2's within 3%. A finer mesh moved most tested bulks' by at most about 1%. In seven films, of Cu, Ru, Mo, NiAl, MoP, CoSi and NbAs, a cutoff of 600 eV, 5 Å more vacuum, denser k-points or a finer mesh for the bands moved r²SCAN's conductance by at most 1.1%, its excess energy by 0.4% and its work function by 0.03 eV (0.7%). ", "lab_check": "The conductance hasn't been checked against measurements. The work functions missed our check, on 24 clean faces of ten elements, in films of 1.5 nm or more, against Derry, Kern and Worth's recommended values (as arXiv:1902.07811 quotes them). On average r²SCAN's were 0.28 eV (5.9%) off, PBEsol's 0.20 eV (4.2%) and RPBE's 0.41 eV (8.7%), mostly too low, where our mark was 5%. Their changes between faces were 38 to 43% off, against a mark of 35%, though about 89% had the right sign.", "doubts": ["Some of these results are doubtful; see the notes after them."], "results": {"r²SCAN": {"ballistic_conductance_along": {"[0001]": {"in_quanta_of_2e2_over_h_per_nm_of_width": 6.61, "per_area_of_the_cross_section_per_fOhm_m2": 0.439, "the_bulk's_per_fOhm_m2": 0.221, "over_the_bulk's": 1.98, "quanta_with_the_chemical_potential_shifted_by_eV": {"-0.2": 6.31, "-0.1": 6.26, "+0.1": 7.8, "+0.2": 8.5}, "percent_in_the_up_spin": 65, "conductivity_over_the_bulk's_if_all_states_had_one_lifetime": 1.61}, "[1-100]": {"in_quanta_of_2e2_over_h_per_nm_of_width": 4.22, "per_area_of_the_cross_section_per_fOhm_m2": 0.28, "the_bulk's_per_fOhm_m2": 0.264, "over_the_bulk's": 1.06, "quanta_with_the_chemical_potential_shifted_by_eV": {"-0.2": 4.83, "-0.1": 4.48, "+0.1": 4.74, "+0.2": 5.54}, "percent_in_the_up_spin": 56, "conductivity_over_the_bulk's_if_all_states_had_one_lifetime": 0.796}}, "density_of_states_at_the_chemical_potential_per_eV_and_atom_of_the_conductor": 0.215, "the_bulk's_density_of_states": 0.135, "work_function_eV": 4.81, "excess_energy_eV_per_atom": 0.448, "excess_energy_per_nominal_surface_J_m2": 4.0, "moments_in_the_atoms'_spheres_muB": {"least": -0.02, "most": 0.16, "sum": 0.26}}, "PBEsol": {"lengths_scaled_by": 0.9952, "ballistic_conductance_along": {"[0001]": {"in_quanta_of_2e2_over_h_per_nm_of_width": 7.0, "per_area_of_the_cross_section_per_fOhm_m2": 0.467, "the_bulk's_per_fOhm_m2": 0.245, "over_the_bulk's": 1.91, "quanta_with_the_chemical_potential_shifted_by_eV": {"-0.2": 5.59, "-0.1": 5.82, "+0.1": 9.78, "+0.2": 9.81}, "conductivity_over_the_bulk's_if_all_states_had_one_lifetime": 1.25}, "[1-100]": {"in_quanta_of_2e2_over_h_per_nm_of_width": 4.6, "per_area_of_the_cross_section_per_fOhm_m2": 0.307, "the_bulk's_per_fOhm_m2": 0.303, "over_the_bulk's": 1.01, "quanta_with_the_chemical_potential_shifted_by_eV": {"-0.2": 4.7, "-0.1": 4.53, "+0.1": 6.23, "+0.2": 6.15}, "conductivity_over_the_bulk's_if_all_states_had_one_lifetime": 0.641}}, "density_of_states_at_the_chemical_potential_per_eV_and_atom_of_the_conductor": 0.345, "the_bulk's_density_of_states": 0.15, "work_function_eV": 4.74, "excess_energy_eV_per_atom": 0.462, "excess_energy_per_nominal_surface_J_m2": 4.17, "moments_in_the_atoms'_spheres_muB": "none"}, "RPBE": {"lengths_scaled_by": 1.0065, "ballistic_conductance_along": {"[0001]": {"in_quanta_of_2e2_over_h_per_nm_of_width": 7.02, "per_area_of_the_cross_section_per_fOhm_m2": 0.463, "the_bulk's_per_fOhm_m2": 0.229, "over_the_bulk's": 2.03, "quanta_with_the_chemical_potential_shifted_by_eV": {"-0.2": 5.54, "-0.1": 6.17, "+0.1": 8.35, "+0.2": 8.86}, "percent_in_the_up_spin": 62, "conductivity_over_the_bulk's_if_all_states_had_one_lifetime": 1.49}, "[1-100]": {"in_quanta_of_2e2_over_h_per_nm_of_width": 4.44, "per_area_of_the_cross_section_per_fOhm_m2": 0.293, "the_bulk's_per_fOhm_m2": 0.275, "over_the_bulk's": 1.07, "quanta_with_the_chemical_potential_shifted_by_eV": {"-0.2": 4.75, "-0.1": 4.4, "+0.1": 5.22, "+0.2": 5.73}, "percent_in_the_up_spin": 56, "conductivity_over_the_bulk's_if_all_states_had_one_lifetime": 0.734}}, "density_of_states_at_the_chemical_potential_per_eV_and_atom_of_the_conductor": 0.276, "the_bulk's_density_of_states": 0.151, "work_function_eV": 4.54, "excess_energy_eV_per_atom": 0.398, "excess_energy_per_nominal_surface_J_m2": 3.51, "moments_in_the_atoms'_spheres_muB": {"least": -0.01, "most": 0.12, "sum": 0.2}}, "PBEsol+SOC": {"lengths_scaled_by": 0.9952, "ballistic_conductance_along": {"[0001]": {"in_quanta_of_2e2_over_h_per_nm_of_width": 7.03, "per_area_of_the_cross_section_per_fOhm_m2": 0.469, "the_bulk's_per_fOhm_m2": 0.239, "over_the_bulk's": 1.96, "quanta_with_the_chemical_potential_shifted_by_eV": {"-0.2": 5.29, "-0.1": 5.77, "+0.1": 8.7, "+0.2": 9.81}, "conductivity_over_the_bulk's_if_all_states_had_one_lifetime": 1.36}, "[1-100]": {"in_quanta_of_2e2_over_h_per_nm_of_width": 4.36, "per_area_of_the_cross_section_per_fOhm_m2": 0.291, "the_bulk's_per_fOhm_m2": 0.298, "over_the_bulk's": 0.977, "quanta_with_the_chemical_potential_shifted_by_eV": {"-0.2": 4.07, "-0.1": 3.99, "+0.1": 5.31, "+0.2": 5.99}, "conductivity_over_the_bulk's_if_all_states_had_one_lifetime": 0.628}}, "density_of_states_at_the_chemical_potential_per_eV_and_atom_of_the_conductor": 0.344, "the_bulk's_density_of_states": 0.156}}, "agreement_on_the_conductance_per_area": {"[0001]": {"range_across_methods_as_percent_of_their_mean": 7, "it_is": "above the bulk's in every method"}, "[1-100]": {"range_across_methods_as_percent_of_their_mean": 9, "it_is": "within 3% of the bulk's in at least one method"}}, "inside_the_film": {"about": "In r²SCAN. The shares of the conductance along [0001] weigh each state by its projections on the atoms' spheres, which favour d orbitals.", "layers": 8, "spacings_of_the_top_layers_in_the_bulk_and_here_A": [[1.458, 1.322], [1.458, 1.473], [1.458, 1.452]], "percent_of_the_conductance_by_layer_from_the_top": [["WC", 23.2], ["WC", 13.0], ["WC", 9.1], ["WC", 4.7], ["WC", 4.7], ["WC", 9.1], ["WC", 13.0], ["WC", 23.2]]}, "structure_in_r²SCAN": {"repeat_A": [[2.8405, 0.0, 0.0], [0.0, 5.0513, 0.0]], "currents'_directions": {"[0001]": [1.0, 0.0, 0.0], "[1-100]": [0.0, 1.0, 0.0]}, "atoms_A": [["C", 1.42, 4.085, 7.652], ["W", 0.0, 2.625, 7.596], ["C", 1.42, 1.674, 8.946], ["W", 0.0, 0.005, 8.946], ["C", 1.42, 4.217, 10.419], ["W", 0.0, 2.531, 10.42], ["C", 1.42, 1.691, 11.877], ["W", 0.0, 0.01, 11.867], ["C", 1.42, 4.216, 13.323], ["W", 0.0, 2.536, 13.333], ["C", 1.42, 1.691, 14.781], ["W", 0.0, 0.005, 14.78], ["C", 1.42, 4.2, 16.254], ["W", 0.0, 2.53, 16.254], ["C", 1.42, 1.559, 17.548], ["W", 0.0, 0.099, 17.604]], "their_moments_muB": [-0.02, 0.16, 0.0, 0.0, 0.0, -0.01, 0.0, 0.0, 0.0, 0.0, 0.0, -0.01, 0.0, 0.0, -0.02, 0.16]}, "notes_on_the_results": {"doubts": ["It has moments in r²SCAN, unlike the bulk in these runs. r²SCAN tends to overestimate a metal's moments, so they may be too large or spurious.", "The methods differ by over half on the largest moment, which is part of their spread."]}, "run_times": ["r²SCAN relaxation of a bulk crystal, in VASP, 2 runs (2 atoms): 16 to 41 s each on 16 vCPUs (AMD EPYC, Intel Xeon).", "r²SCAN bands of a bulk crystal, in VASP (2 atoms): 1,062 s on 16 vCPUs (AMD EPYC).", "PBEsol relaxation of a bulk crystal, in VASP, 2 runs (2 atoms): 11 to 50 s each on 16 vCPUs (AMD EPYC, Intel Xeon).", "PBEsol bands of a bulk crystal, in VASP (2 atoms): 257 s on 16 vCPUs (AMD EPYC).", "RPBE relaxation of a bulk crystal, in VASP, 2 runs (2 atoms): 10 to 38 s each on 16 vCPUs (AMD EPYC, Intel Xeon).", "RPBE bands of a bulk crystal, in VASP (2 atoms): 310 s on 16 vCPUs (AMD EPYC).", "PBEsol bands with spin–orbit coupling of a bulk crystal, in VASP (2 atoms): 1,563 s on 16 vCPUs (AMD EPYC).", "PBEsol relaxation of a film, in VASP, 2 runs (16 atoms): 469 to 610 s each on 16 vCPUs (AMD EPYC).", "r²SCAN relaxation of a film, in VASP, 2 runs (16 atoms): 842 to 1,841 s each on 16 vCPUs (AMD EPYC, Intel Xeon).", "r²SCAN single point of a film, in VASP, 3 runs (16 atoms): 944 to 1,862 s each on 16 vCPUs (Intel Xeon).", "r²SCAN bands of a film, in VASP (16 atoms): 5,419 s on 16 vCPUs (AMD EPYC).", "r²SCAN single point of a bulk crystal, in VASP (2 atoms): 112 s on 16 vCPUs (Intel Xeon).", "PBEsol bands of a film, in VASP (16 atoms): 2,647 s on 16 vCPUs (AMD EPYC).", "PBEsol single point of a film, in VASP (16 atoms): 1,059 s on 16 vCPUs (AMD EPYC).", "PBEsol single point of a bulk crystal, in VASP (2 atoms): 64 s on 16 vCPUs (Intel Xeon).", "RPBE bands of a film, in VASP (16 atoms): 2,486 s on 16 vCPUs (AMD EPYC).", "RPBE single point of a film, in VASP (16 atoms): 536 s on 16 vCPUs (AMD EPYC).", "RPBE single point of a bulk crystal, in VASP (2 atoms): 48 s on 16 vCPUs (AMD EPYC).", "PBEsol bands with spin–orbit coupling of a film, in VASP (16 atoms): 4,342 s on 16 vCPUs (AMD EPYC)."]}